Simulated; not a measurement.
{"formula": "Rb2PdPoO6", "space_group": "P-3m1", "property": "relaxed structure and formation energy", "method": {"name": "r²SCAN", "program": "our DFT code", "known_error": "On oxides and halides in our tests, it missed measured formation enthalpies by 0.07 eV per atom and volumes by 1% on average."}, "notes": ["A learned potential took the relaxation's first steps, and DFT finished it. No distortion of lower symmetry was looked for, except any that an order of spins or orbitals brings, so the crystal may be unstable against one.", "The values with spin–orbit coupling rest on a further run, with no atom moved. All the others leave it out. In our tests on six compounds, our DFT code and VASP differed by 0.01 eV per atom on average in the coupling's effect on the formation energy.", "The hull is built from a list of measured and predicted phases of these elements, in the same method. Most of those were relaxed by a learned potential and then loosely by DFT, which in a few left the potential's cell as it was.", "In our tests the cohesive energies of 22 transition metals missed by 0.4 eV per atom on average, and a compound carries its elements' errors in proportion.", "Without spin–orbit coupling, which lowers free atoms of Tl, Pb, Bi and Po, the cohesive energy is too high.", "The density takes Po's mass number as 209.", "Our list of phases has no other structure of this formula, so none was compared.", "Nearly all the compounds of Po from which the hull is built are copies of like elements' compounds, so a missing competing phase is likelier than usual.", "Polonium has no stable isotope, so this crystal is radioactive.", "In our tests on compounds of Rh, Ir, Pd, Pt or Au with oxygen or a halogen, the gap in r²SCAN was typically 30 to 50% narrower than HSE06's, which may itself be too wide."], "structure": {"cell": {"a": 6.184, "c": 5.535}, "sites": [["Rb", "2d", "1/3", "2/3", 0.1543], ["Pd", "1a", 0, 0, 0], ["Po", "1b", 0, 0, 0.5], ["O", "6i", 0.1411, 0.8589, 0.7586]], "relaxed_in": "r²SCAN", "before_relaxation": {"source": "a guess, made by putting other elements into another crystal's structure, with its cell estimated from like compounds, by learned potentials and a fit to DFT's volumes", "space_group": "P-3m1", "cell": {"a": 6.141, "c": 5.531}, "sites": [["Rb", "2d", "1/3", "2/3", 0.1679], ["Pd", "1a", 0, 0, 0], ["Po", "1b", 0, 0, 0.5], ["O", "6i", 0.1416, 0.8584, 0.7572]]}}, "values": {"formation_energy_eV_per_atom": -1.007, "energy_above_hull_meV_per_atom": 32, "cohesive_energy_eV_per_atom": 3.49, "band_gap_eV": 2.07, "gap_is_direct": true, "least_direct_gap_eV": 2.07, "density_g_per_cm3": 5.27, "volume_Å3_per_atom": 18.33, "magnetic_order": "none", "formation_energy_with_spin_orbit_eV_per_atom": -0.94, "band_gap_with_spin_orbit_eV": 2.09, "least_direct_gap_with_spin_orbit_eV": 2.11, "dimensions_of_bonding": 3, "is_polar": false, "nearest_neighbours_Å": {"Pd–O": 2.02, "Po–O": 2.08, "Rb–O": 3.01}, "neighbours": {"Rb": "9 O (3 at 3.01 and 6 at 3.14 Å)", "Pd": "6 O at 2.02 Å [PdO₆ octahedron, angles 81 to 99°]", "Po": "6 O at 2.08 Å [PoO₆ octahedron, angles 78 to 102°]", "O": "1 Pd at 2.02 Å, 1 Po at 2.08 Å (Pd–O–Po 85°) and 3 Rb (1 at 3.01 and 2 at 3.14 Å)"}, "shortest_distances_of_other_pairs_Å": {"Pd–Po": 2.77, "Rb–Pd": 3.67, "Rb–Rb": 3.96}, "lowest_mixture_of_other_formulas": [{"formula": "Rb2Pd3O7", "space_group": "P-1", "share_of_atoms": 0.4, "formation_energy_eV_per_atom": -0.858, "structure_is_from": "our own calculations"}, {"formula": "PoO2", "space_group": "Pbca", "share_of_atoms": 0.2, "formation_energy_eV_per_atom": -1.09, "structure_is_by_analogy": true}, {"formula": "Rb2PoO3", "space_group": "P2_1/c", "share_of_atoms": 0.2, "formation_energy_eV_per_atom": -1.451, "structure_is_by_analogy": true}, {"formula": "RbO2", "space_group": "Immm", "share_of_atoms": 0.2, "formation_energy_eV_per_atom": -0.936, "structure_is_by_analogy": true}], "energy_above_that_mixture_meV_per_atom": 32}, "notes_on_the_results": {"notes": ["Through its 6 O, Pd shares faces with 2 Po. Through its 6 O, Po shares faces with 2 Pd. That count leaves out Rb.", "The formation energy is relative to bcc Rb, fcc Pd (ferromagnetic in r²SCAN, unlike the real metal; the moments lower that metal by about 10 meV per Pd atom), simple cubic Po and O₂ molecules.", "The PoO₂ in the mixture lies 73 meV per atom below a measured form, which is in space group Fm-3m (COD 1534201).", "The relaxed crystal is itself among the listed phases, one built by analogy with a form of Rb₂PdTeO₆.", "No moments survive from a start with parallel spins.", "The band gap is direct, at Γ. The valence bands are as high at M, to within 0.01 eV."]}, "run_times": {"relaxation_and_ground_state": ["The learned potential PET-MAD, first guess at the structure, which DFT may not use (10 atoms): 12 s on 4 vCPUs (AMD EPYC).", "Our DFT code, r²SCAN single point, 3 runs (10 atoms): from 10 s (48 k-points) to 34 s (4×4×4 k-mesh, spin-polarised) on 4 vCPUs (Intel Xeon), summing to 61 s.", "Our DFT code, r²SCAN relaxation (10 atoms, 4×4×4 k-mesh, 8 steps): 54 s on 4 vCPUs (Intel Xeon).", "Our DFT code, r²SCAN single point with band energies, 2 runs (10 atoms, 4×4×4 k-mesh): 10 s (bands at 9 k-points) and 18 s (bands at 51 k-points) on 4 vCPUs (Intel Xeon).", "Our DFT code, r²SCAN+SOC single point with band energies (10 atoms, 48 k-points, bands at 8 k-points): 66 s on 4 vCPUs (Intel Xeon).", "Together these used 15 vCPU-minutes."]}}